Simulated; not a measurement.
{"formula": "Li3CrF6", "space_group": "C2/c", "property": "Bader charges", "method": {"name": "r²SCAN+U (U = 1 eV on Cr), with Bader's analysis of the density", "program": "our DFT code", "known_error": "In our tests on over 100 crystals, our DFT code's and VASP's mean charges of an element differed by 0.01 e in the median, and by about 0.3 e at most, in perchlorates, where our DFT code's match a calculation with all the electrons."}, "notes": ["A Bader charge is not an oxidation state: in a salt it's usually smaller, and in an alloy it also counts how the atoms share the space.", "Our own script averages the atoms' charges, and gives any maximum of the density on a bond between two like atoms of a non-metal or metalloid to those atoms.", "The remaining notes are on the crystal's structure and ground state.", "In our tests on five chlorides and bromides, the gap in r²SCAN with a U was up to 1.5 eV too narrow. We have tested no fluoride, whose gap may be several eV too narrow.", "r²SCAN+U can choose the wrong magnetic order, or give one to a crystal that really has none."], "caution": "The crystal's structure or ground state is in some doubt; see the notes after the results.", "values": {"mean_charges_e": {"Li": 0.92, "Cr": 2.06, "F": -0.8}, "mean_basin_volumes_Å3": {"Li": 3.0, "Cr": 7.4, "F": 14.1}}, "structure": {"cell": {"a": 14.241, "b": 8.577, "c": 9.935, "beta": 95.62}, "sites": [["Li", "4e", 0, 0.1858, 0.25], ["Li", "8f", 0.0203, 0.3482, 0.5318], ["Li", "8f", 0.1417, 0.1505, 0.7705], ["Li", "8f", 0.1682, 0.2967, 0.0495], ["Li", "8f", 0.2023, 0.1427, 0.4322], ["Cr", "4a", 0, 0, 0], ["Cr", "8f", 0.1622, 0.4975, 0.2926], ["F", "8f", 0.0731, 0.166, 0.4336], ["F", "8f", 0.0738, 0.0055, 0.1696], ["F", "8f", 0.0776, 0.163, 0.9379], ["F", "8f", 0.0804, 0.4905, 0.9345], ["F", "8f", 0.091, 0.3387, 0.193], ["F", "8f", 0.0971, 0.3408, 0.6918], ["F", "8f", 0.232, 0.3376, 0.8858], ["F", "8f", 0.24, 0.3432, 0.3903], ["F", "8f", 0.2497, 0.4785, 0.1566]], "relaxed_in": "r²SCAN+U (U = 1 eV on Cr)", "starting_structure": "a calculated one from the Materials Project"}, "ground_state": {"method": "r²SCAN+U", "program": "our DFT code", "energy_above_hull_meV_per_atom": 0, "magnetic_order": "ferromagnetic", "kind_of_order_is_decided_in_this_method": false}, "notes_on_the_results": {"notes": ["The remaining notes are on the crystal's structure and ground state.", "The magnetic order is undecided, since the lowest states are too close to rank with confidence."]}, "run_times": {"this_property": ["Our DFT code, r²SCAN+U single point with Bader charges (60 atoms, 72 k-points, spin-polarised): 92 s on 16 vCPUs (AMD EPYC)."]}}